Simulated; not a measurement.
{"formula": "NaBa3Ir2O9", "space_group": "P6_3/mmc", "property": "electric field gradients and quadrupole couplings", "method": {"name": "r²SCAN", "program": "dft", "known_error": "These runs use the DFT code's usual PAW data, as the ground state did."}, "notes": ["The gradients are for atoms at rest. Vzz is the tensor's principal value of largest size. A coupling is the size of eQVzz/h, for the isotope's tabulated quadrupole moment Q (Stone, IAEA, INDC(NDS)-0833, 2021). A site's number counts its element's sites in the structure's order.", "Spin–orbit coupling is left out, which can move the gradients at and beside Ir. In our tests it moved some heavy elements' by next to nothing, and Bi's in Bi₂Se₃ by over half.", "The gradients are those of the magnetic state, whose order, uneven filling of the orbitals or slight distortion can give a site a gradient or an asymmetry that the structure's symmetry forbids. Where it makes a site's atoms differ, the largest is given. An NQR line leaves out the hyperfine field of that order, which would split it.", "The gradient at Ir depends on how its open d shell is filled, which spin–orbit coupling, left out here, can change. In our tests on four salts of Fe with nearly degenerate d orbitals, the splittings were mostly 1.6 to 3 times too large.", "The remaining notes are on the crystal's structure and ground state.", "The ground state's two gaps alone don't show whether spin–orbit coupling has inverted the bands.", "With spin–orbit coupling a gap in r²SCAN is usually too narrow, unless the bands are inverted, so it needn't be nearer the real one than the gap without.", "The magnetic orders were compared without spin–orbit coupling, which is strong on Ir, and can change which is lowest.", "r²SCAN can choose the wrong magnetic order, or give one to a crystal that really has none."], "caution": "The crystal's structure or ground state is in some doubt; see the notes after the results.", "structure": {"cell": {"a": 5.9, "c": 14.389}, "sites": [["Na", "2a", 0, 0, 0], ["Ba", "2b", 0, 0, 0.25], ["Ba", "4f", "1/3", "2/3", 0.0888], ["Ir", "4f", "1/3", "2/3", 0.6594], ["O", "6h", 0.5111, 0.0222, 0.25], ["O", "12k", 0.1784, 0.3568, 0.5894]], "relaxed_in": "r²SCAN", "starting_structure": "a measured one from the Crystallography Open Database"}, "values": {"sites": {"Na": {"Vzz_1e21_V_per_m2": 0.166, "asymmetry": 0.0, "isotope": "23Na", "quadrupole_coupling_size_MHz": 0.419, "highest_NQR_line_MHz": 0.209}, "Ba1": {"Vzz_1e21_V_per_m2": 1.07, "asymmetry": 0.0, "isotope": "137Ba", "quadrupole_coupling_size_MHz": 6.1, "highest_NQR_line_MHz": 3.05}, "Ba2": {"Vzz_1e21_V_per_m2": 0.55, "asymmetry": 0.0, "isotope": "137Ba", "quadrupole_coupling_size_MHz": 3.16, "highest_NQR_line_MHz": 1.58}, "Ir": {"Vzz_1e21_V_per_m2": -14.7, "asymmetry": 0.0, "Vzz_axis": "along c", "isotope": "191Ir", "quadrupole_coupling_size_MHz": 291, "highest_NQR_line_MHz": 145}, "O1": {"Vzz_1e21_V_per_m2": -6.79, "asymmetry": 0.03, "isotope": "17O", "quadrupole_coupling_size_MHz": 4.2, "highest_NQR_line_MHz": 1.26}, "O2": {"Vzz_1e21_V_per_m2": 7.52, "asymmetry": 0.44, "isotope": "17O", "quadrupole_coupling_size_MHz": 4.65, "highest_NQR_line_MHz": 1.35}}}, "ground_state": {"method": "r²SCAN", "program": "dft", "energy_above_hull_meV_per_atom": 0, "magnetic_order": "antiferromagnetic", "kind_of_order_is_decided_in_this_method": false}, "notes_on_the_results": {"notes": ["By Löwdin's projections in the DFT code, Ir's d orbitals hold 6.70 electrons, and dxy + dx²−y² − (dxz + dyz)/2 − dz² is −0.17, with z along the axis of Vzz. These counts move charge from anions to cations, so they compare only between sites with like neighbours, and to about 0.03 electron. A positive imbalance makes Vzz more positive, but uneven p orbitals, which aren't counted, often outweigh it.", "The gradient at Ir is less sure than the known error says.", "The remaining notes are on the crystal's structure and ground state.", "The magnetic order is undecided, since the states that were compared may fill their orbitals differently.", "Against the structure on which the magnetic orders were first compared, the lowest one's relaxation shifts atoms by up to 0.06 Å.", "Without a U, the gap in r²SCAN of a compound with moments on an open d shell can be several times too narrow."]}, "run_times": {"this_property": ["r²SCAN single point with electric field gradients (30 atoms, 147 k-points, spin-polarised): 4.6 min on 4 vCPUs (Intel Xeon).", "r²SCAN single point (30 atoms, 147 k-points, spin-polarised): 52 s on 16 vCPUs (AMD EPYC).", "Together these used 32 vCPU-minutes."]}}